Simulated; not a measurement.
{"formula": "BaSrTi2O6", "space_group": "P4/mmm", "property": "phonon spectrum", "method": {"name": "harmonic phonons by finite displacements in r²SCAN", "program": "Our DFT code for the forces and phonopy 4.13 for the interpolation, with our own scripts for the force constants and sums", "known_error": "In our tests of r²SCAN, 11 of 136 crystals with a measured structure had an imaginary mode, and in 7 crystals whose lowest mode was at 20i to 73i cm⁻¹, VASP's lay within 9 cm⁻¹ of it."}, "notes": ["The force constants are from frozen waves at 7 distinct wavevectors, on a superlattice that is at least 11 Å across.", "The LO–TO splitting is from Born charges and ε∞ found by perturbation theory in our DFT code with r²SCAN.", "The optical frequencies at Γ are without the shift of the longitudinal modes.", "The zone's boundary is listed only where a wave doubles the cell.", "The dispersion's lines are in the reciprocal axes of the conventional cell, and run from Γ up to the wave that doubles the primitive cell. A point with * is interpolated, which is least sure for the lowest branches, and can make a real mode imaginary. At ζ = 0 the longitudinal modes have their shift for that direction.", "A negative frequency is an imaginary one.", "The remaining notes are on the crystal's structure and ground state.", "The gap in r²SCAN is typically 20 to 30% too narrow, by our tests."], "caution": "Some of these results are doubtful; see the notes after them.", "values": {"has_imaginary_modes": true, "most_imaginary_frequency_cm-1": -165, "most_imaginary_at": "Γ", "highest_frequency_cm-1": 800, "optical_frequencies_at_gamma_cm-1": [-165, -163, -163, -106, -106, 110, 110, 163, 167, 167, 168, 191, 191, 273, 273, 277, 280, 315, 341, 341, 465, 465, 489, 501, 501, 543, 721], "highest_longitudinal_frequency_at_gamma_cm-1": 778, "frequencies_at_zone_boundary_cm-1": {"Z": [-143, -143, -117, -117, 88, 88, 93, 93, 120, 133, 164, 164, 182, 182, 216, 242, 288, 288, 298, 298, 318, 318, 480, 480, 491, 491, 498, 502, 654, 782], "X": [-118, -113, -75, 107, 110, 113, 114, 115, 147, 160, 186, 191, 278, 280, 280, 318, 335, 336, 345, 353, 395, 426, 464, 466, 467, 477, 478, 541, 704, 767], "R": [-99, -77, 107, 107, 113, 114, 114, 115, 176, 228, 240, 249, 256, 285, 287, 292, 329, 339, 340, 342, 403, 411, 439, 448, 458, 489, 517, 521, 725, 764], "M": [-90, 109, 109, 109, 123, 123, 133, 136, 136, 138, 158, 286, 286, 346, 346, 366, 413, 415, 415, 419, 437, 437, 439, 439, 443, 467, 467, 475, 759, 800], "A": [120, 120, 123, 126, 126, 126, 145, 147, 166, 166, 236, 236, 268, 272, 389, 389, 390, 390, 404, 425, 432, 445, 445, 453, 456, 460, 461, 461, 770, 798]}, "dispersion_cm-1": {"(ζ, 0, 0)": {"ζ = 0": [-165, -163, -106, -106, 0, 0, 0, 110, 110, 163, 165, 167, 168, 191, 191, 273, 273, 277, 280, 315, 338, 341, 465, 465, 468, 489, 501, 543, 715, 721], "ζ = 1/4*": [-125, -105, -58, 88, 94, 110, 110, 117, 124, 174, 175, 200, 230, 245, 263, 289, 297, 300, 302, 318, 347, 409, 449, 458, 491, 493, 494, 518, 729, 746], "ζ = 1/2": [-118, -113, -75, 107, 110, 113, 114, 115, 147, 160, 186, 191, 278, 280, 280, 318, 335, 336, 345, 353, 395, 426, 464, 466, 467, 477, 478, 541, 704, 767]}, "(ζ, ζ, 0)": {"ζ = 0": [-165, -163, -106, -106, 0, 0, 0, 110, 110, 163, 165, 167, 168, 191, 191, 273, 273, 277, 280, 315, 338, 341, 465, 465, 468, 489, 501, 543, 715, 721], "ζ = 1/4*": [-83, 87, 109, 110, 115, 122, 127, 183, 197, 205, 212, 215, 253, 261, 265, 306, 306, 315, 356, 379, 392, 410, 443, 450, 484, 491, 497, 499, 738, 773], "ζ = 1/2": [-90, 109, 109, 109, 123, 123, 133, 136, 136, 138, 158, 286, 286, 346, 346, 366, 413, 415, 415, 419, 437, 437, 439, 439, 443, 467, 467, 475, 759, 800]}, "(0, 0, ζ)": {"ζ = 0": [-163, -163, -106, -106, 0, 0, 0, 110, 110, 163, 165, 167, 167, 191, 191, 273, 273, 277, 280, 315, 341, 341, 465, 465, 466, 501, 501, 543, 646, 778], "ζ = 1/4*": [-154, -154, -110, -110, 50, 50, 75, 107, 107, 154, 166, 166, 183, 187, 187, 268, 279, 279, 284, 310, 331, 331, 471, 471, 475, 497, 497, 529, 650, 780], "ζ = 1/2": [-143, -143, -117, -117, 88, 88, 93, 93, 120, 133, 164, 164, 182, 182, 216, 242, 288, 288, 298, 298, 318, 318, 480, 480, 491, 491, 498, 502, 654, 782]}}, "density_of_states": {"bin_width_cm-1": 50, "percent_of_modes": [1, 4, 17, 9, 9, 10, 8, 8, 7, 14, 3, 0, 0, 0, 2, 4, 0], "percent_imaginary": 3.3}, "mean_frequency_cm-1": null, "zero_point_energy_meV_per_atom": null, "vibrational_entropy_J_per_K_mol_atoms": null, "isochoric_heat_capacity_J_per_K_mol_atoms": null}, "structure": {"cell": {"a": 3.951, "c": 7.899}, "sites": [["Ba", "1a", 0, 0, 0], ["Sr", "1b", 0, 0, 0.5], ["Ti", "2h", 0.5, 0.5, 0.2551], ["O", "1c", 0.5, 0.5, 0], ["O", "1d", 0.5, 0.5, 0.5], ["O", "4i", 0, 0.5, 0.2583]], "relaxed_in": "r²SCAN", "starting_structure": "a calculated one from the Alexandria database"}, "ground_state": {"method": "r²SCAN", "program": "our DFT code", "energy_above_hull_meV_per_atom": 5, "magnetic_order": "none"}, "notes_on_the_results": {"notes": ["There are imaginary modes at 5 of the 7 wavevectors that were calculated. The lowest calculated mode is 165i cm⁻¹ at Γ. It has 57% of its kinetic energy on O and 42% on Ti, and moves the atoms mostly along c. O moves furthest. So the crystal would distort at 0 K, unless zero-point motion prevents it. Heat can make such a structure stable, which harmonic phonons can't show.", "The sums over the modes don't count as values, since they need every mode to be real. With every imaginary mode, which is 3.3% of all, taken as a real one of the same size, the sums over the zone give a mean frequency of 309 cm⁻¹, a zero-point energy of 57.4 meV per atom, and at 298 K an entropy of 22.6 and a heat capacity of 20.2 J/(K·mol of atoms). The lowest gap in the spectrum runs from 543 to 646 cm⁻¹."]}, "run_times": {"this_property": ["Our DFT code, r²SCAN single point, 13 runs (10 atoms, 256 k-points): 10 to 32 s each on 4 vCPUs (AMD EPYC), summing to 5.8 min.", "Our DFT code, r²SCAN single point, 30 runs: from 12 s (20 atoms, 128 k-points) to 43 s (40 atoms, 64 k-points) on 16 vCPUs (AMD EPYC), summing to 11 min.", "Our DFT code, r²SCAN DFPT permittivity and Born charges with their ground state (10 atoms, 128 k-points, further k-points of its own for the field's response): 11 s on 16 vCPUs (AMD EPYC).", "phonopy, phonon spectrum and thermal properties from given force constants (10 atoms): 2 s on 4 vCPUs (AMD EPYC).", "phonopy, phonon density of states from given force constants (10 atoms): 3 s on 4 vCPUs (AMD EPYC).", "phonopy, phonon dispersion from given force constants (10 atoms): 2 s on 4 vCPUs (AMD EPYC).", "Together these used 3.4 vCPU-hours."]}}